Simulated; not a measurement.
{"formula": "MnPt8Al2", "space_group": "C2/m", "property": "plasma frequency and Fermi velocity", "method": {"name": "r²SCAN", "program": "The DFT code and BoltzTraP2 26.3.1", "known_error": "In our tests on 28 metals, its plasma frequencies missed the measured ones by 13% in the median and were mostly too high, most of all in the magnets Fe and FeSn, at 1.7 and 2.6 times the measured."}, "notes": ["BoltzTraP2 interpolated the bands from 11111 irreducible k-points. The sums over the Fermi surface are at 300 K, without spin–orbit coupling. The plasma frequency is Drude's, unscreened. All electrons are taken to have one mean free path λ, which isn't calculated. Correlations that make electrons heavier are left out.", "These are the figures of the magnetic order that is given, and can change much with that order.", "The remaining notes are on the crystal's structure and ground state.", "r²SCAN can give a metal moments that are too large, or that the real one lacks, and can choose the wrong order."], "values": {"plasma_frequency_eV": 2.76, "rms_fermi_velocity_1e5_m_per_s": 2.56, "resistivity_times_mean_free_path_1e-16_ohm_m2": 19.0, "lowest_plasma_frequency_eV": 2.42, "highest_plasma_frequency_eV": 3.07, "resistivity_times_mean_free_path_along_best_axis_1e-16_ohm_m2": 16.2, "resistivity_times_mean_free_path_along_worst_axis_1e-16_ohm_m2": 26.1}, "structure": {"cell": {"a": 13.844, "b": 3.98, "c": 6.264, "beta": 108.22}, "sites": [["Mn", "2a", 0, 0, 0], ["Pt", "4i", 0.1015, 0, 0.4645], ["Pt", "4i", 0.1782, 0, 0.9316], ["Pt", "4i", 0.3519, 0, 0.7879], ["Pt", "4i", 0.4544, 0, 0.2739], ["Al", "4i", 0.2779, 0, 0.3475]], "relaxed_in": "r²SCAN", "starting_structure": "a calculated one from the Alexandria database"}, "ground_state": {"method": "r²SCAN", "program": "dft", "energy_above_hull_meV_per_atom": 78, "magnetic_order": "antiferromagnetic"}, "notes_on_the_results": {"notes": ["The plasma frequency is 3.07 eV at 10° from c, 2.75 along b and 2.42 at 10° from the normal to the bc plane, with a root mean square of 2.76. On their own k-mesh, these sums have 0.67 states per eV and atom at the Fermi level.", "The resistivity times λ is 16.2 × 10⁻¹⁶ Ω m² at 10° from c, 17.3 along b and 26.1 at 10° from the normal to the bc plane, with a harmonic mean of 19.0."]}, "run_times": {"this_property": ["r²SCAN single point with band energies, 69 runs (22 atoms, 300 k-points, spin-polarised): from 51 s to 4.0 min (both of those: bands at 300 k-points) on 16 vCPUs, summing to 2.3 h.", "BoltzTraP2, band interpolation and Boltzmann transport, 4 runs (22 atoms, 22 bands): from 5 s (69 irreducible k-points) to 15 s (1,326 irreducible k-points) on 4 vCPUs (AMD EPYC), summing to 32 s.", "BoltzTraP2, band interpolation and Boltzmann transport, 2 runs (22 atoms, 22 bands): 43 s (3,886 irreducible k-points) and 5.2 min (11,111 irreducible k-points) on 32 vCPUs (AMD EPYC).", "Together these used 41 vCPU-hours."]}}